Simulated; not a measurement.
{"formula": "Na3Ca2SbO6", "space_group": "Fddd", "property": "relaxed structure and formation energy", "method": {"name": "r²SCAN", "program": "dft", "known_error": "On oxides and halides in our tests, it missed measured formation enthalpies by 0.07 eV per atom and volumes by 1% on average. Its competing phases and elements may have used any of our builds. Put on one zero, their energies agreed within 0.13 meV per atom in nine of ten, but about one magnetic run in fifty ended in another state."}, "notes": ["A learned potential took the relaxation's first steps, and DFT finished it. No distortion of lower symmetry was looked for, except any that an order of spins or orbitals brings, so the crystal may be unstable against one.", "The values with spin–orbit coupling rest on a further run, with no atom moved. All the others leave it out.", "The hull is built from a list of measured and predicted phases of these elements, in the same method. Most of those were relaxed by a learned potential and then loosely by DFT, which in a few left the potential's cell as it was.", "A label such as Na1 counts that element's sites, in the structure's order.", "The formation energy is relative to bcc Na, fcc Ca, rhombohedral Sb and O₂ molecules.", "The gap in r²SCAN is typically 20 to 30% too narrow, by our tests."], "caution": "Some of these results are doubtful; see the notes after them.", "values": {"formation_energy_eV_per_atom": -2.325, "energy_above_hull_meV_per_atom": 0, "cohesive_energy_eV_per_atom": 4.57, "band_gap_eV": 3.52, "gap_is_direct": false, "least_direct_gap_eV": 3.68, "density_g_per_cm3": 3.96, "volume_Å3_per_atom": 12.81, "magnetic_order": "none", "formation_energy_with_spin_orbit_eV_per_atom": -2.321, "band_gap_with_spin_orbit_eV": 3.53, "least_direct_gap_with_spin_orbit_eV": 3.68, "dimensions_of_bonding": 3, "is_polar": false, "nearest_neighbours_Å": {"Sb–O": 2.02, "Ca–O": 2.31, "Na–O": 2.37}, "neighbours": {"Na1": "6 O (4 at 2.37 and 2 at 2.73 Å) [NaO₆ octahedron, uneven bonds, angles 75 to 105°]", "Na2": "6 O (2 at 2.39, 2 at 2.42 and 2 at 2.57 Å) [NaO₆ octahedron, angles 74 to 98°]", "Ca": "6 O (2 at 2.31 and 4 at 2.36 Å) [CaO₆ octahedron, angles 75 to 100°]", "Sb": "6 O (2 at 2.02 and 4 at 2.04 Å) [SbO₆ octahedron]", "O1": "1 Sb at 2.02 Å, 2 Ca at 2.31 Å and 3 Na (2 at 2.39 and 1 at 2.73 Å)", "O2": "1 Sb at 2.04 Å, 2 Ca at 2.36 Å and 3 Na (1 at 2.37, 1 at 2.42 and 1 at 2.57 Å)"}, "shortest_distances_of_other_pairs_Å": {"Na–Na": 3.21, "Na–Ca": 3.28, "Ca–Sb": 3.29, "Na–Sb": 3.3, "Ca–Ca": 3.38}, "lowest_mixture_of_other_formulas": [{"formula": "Na3SbO4", "space_group": "P2/c", "share_of_atoms": 0.667, "formation_energy_eV_per_atom": -1.829, "structure_is_from": "the Materials Project"}, {"formula": "CaO", "space_group": "Fm-3m", "share_of_atoms": 0.333, "formation_energy_eV_per_atom": -3.219, "structure_is_from": "the Materials Project"}], "energy_above_that_mixture_meV_per_atom": -32}, "structure": {"origin_choice": 2, "cell": {"a": 6.603, "b": 9.487, "c": 19.638}, "sites": [["Na", "8a", 0.125, 0.125, 0.125], ["Na", "16g", 0.125, 0.125, 0.2886], ["Ca", "16g", 0.125, 0.125, 0.4555], ["Sb", "8b", 0.125, 0.125, 0.625], ["O", "16f", 0.125, 0.4124, 0.125], ["O", "32h", 0.0916, 0.3726, 0.8013]], "relaxed_in": "r²SCAN", "before_relaxation": {"source": "a guess, made by putting other elements into another crystal's structure, and relaxing or resizing it with learned potentials", "space_group": "Fddd", "origin_choice": 2, "cell": {"a": 6.603, "b": 9.473, "c": 19.606}, "sites": [["Na", "8a", 0.125, 0.125, 0.125], ["Na", "16g", 0.125, 0.125, 0.2887], ["Ca", "16g", 0.125, 0.125, 0.4557], ["Sb", "8b", 0.125, 0.125, 0.625], ["O", "16f", 0.125, 0.4118, 0.125], ["O", "32h", 0.0923, 0.373, 0.8012]]}}, "notes_on_the_results": {"notes": ["Through its 6 O, Na1 shares edges with 6 Na, 4 Ca and 2 Sb, and corners with 4 Ca and 2 Sb. Through its 6 O, Na2 shares edges with 5 Na, 5 Ca and 2 Sb, and corners with 2 Na (Na–O–Na 163°), 2 Ca and 2 Sb. Through its 6 O, Ca shares edges with 7 Na, 2 Ca and 3 Sb, and corners with 4 Na and 2 Ca (Ca–O–Ca 162°). Through its 6 O, Sb shares edges with 6 Na and 6 Ca, and corners with 6 Na.", "Learned potentials relaxed some other structures of this formula and put them higher, and DFT didn't calculate them, so one may still be lower. The nearest is in space group C2/m, and is estimated to lie about 10 meV per atom higher.", "The relaxed crystal is itself among the listed phases, one built by analogy with a form of Na₃Ca₂TaO₆.", "No moments survive from a start with parallel spins.", "The band gap is indirect, from the zone-boundary point k = (0, 1, 1) to Γ. The least direct gap lies at Γ. Here k is in the reciprocal axes of the conventional cell."]}, "run_times": {"relaxation_and_ground_state": ["The learned potential PET-MAD, first guess at the structure, which DFT may not use (24 atoms): 10 s on 4 vCPUs (Intel Xeon).", "r²SCAN single point, 2 runs (24 atoms): 12 s (25 k-points) and 30 s (32 k-points, spin-polarised) on 4 vCPUs (Intel Xeon).", "r²SCAN single point (24 atoms, 135 k-points): 9 s on 16 vCPUs (Intel Xeon).", "r²SCAN relaxation (24 atoms, 32 k-points, 5 steps): 12 s on 16 vCPUs (AMD EPYC).", "r²SCAN single point with band energies (24 atoms, 32 k-points, bands at 64 k-points): 15 s on 16 vCPUs (Intel Xeon).", "r²SCAN single point with band energies, 2 runs (24 atoms, 32 k-points): 24 s (bands at 10 k-points) and 26 s (bands at 15 k-points) on 4 vCPUs (Intel Xeon).", "r²SCAN+SOC single point with band energies (24 atoms, 25 k-points, bands at 12 k-points): 18 s on 16 vCPUs (Intel Xeon).", "Together these used 21 vCPU-minutes."]}}